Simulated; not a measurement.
{"formula": "Ho3GaO6", "space_group": "Cmc2_1", "property": "surface energy and band edges", "of": {"face": "(0 1 0)", "termination": "2 O, with O at 0.53 Å beneath it as cut"}, "method": {"name": "r²SCAN on a slab, with HSE06 for the band edges that are marked so", "program": "our DFT code", "known_error": "In our tests on ten faces, ionisation energies were on average 0.4 eV off in HSE06 and 0.8 in r²SCAN, and up to 1.1 and 1.7 too low (MgO), and seven faces' affinities 0.3 and 0.4 eV off on average, and up to 0.9 and 1.2; the surface energy is untested."}, "notes": ["The band edges are the crystal's own, and leave out the face's states in the gap.", "The cut isn't flat, but goes round some atoms.", "The cut breaks 21.2 Ho–O (2.25 to 2.41 Å) bonds per nm², for the two new faces together.", "The band edges leave out the 4f levels of Ho, which may really lie in the gap and set the ionisation energy or the affinity.", "The slab is bare and stoichiometric. A learned potential (PET-OMat) chose its cut and starting positions, from which r²SCAN relaxed it, with its middle held. A reconstruction may have been missed.", "The remaining notes are on the crystal's structure and ground state.", "Ho is calculated as trivalent, with its 4f electrons held in the core, so their moment and levels are left out. Its PAW file is pslibrary's, regenerated with an added f projector that was set by agreement with VASP.", "The gap in r²SCAN is usually too narrow, but the 4f levels that are left out, above all Pr's and Tb's, can really lie inside a wide gap, and make the real one narrower still."], "caution": "Some of these results are doubtful; see the notes after them.", "values": {"surface_energy_J_per_m2": 1.95, "ionisation_energy_eV": 7.1, "electron_affinity_eV": 2.8, "ionisation_energy_hse06_eV": 7.8, "electron_affinity_hse06_eV": 2.47, "gap_at_face_eV": 3.01, "filled_surface_states_above_valence_top_eV": 0.67, "empty_surface_states_below_conduction_bottom_eV": 0.61, "tensile_surface_stress_averaged_over_directions_N_per_m": 1.5, "outer_atoms_move_out_from_slab_middle_A": {"O": -0.42}}, "structure": {"cell": {"a": 8.776, "b": 10.999, "c": 5.372}, "sites": [["Ho", "4a", 0, 0.102, 0], ["Ho", "8b", 0.1929, 0.3949, 0.0484], ["Ga", "4a", 0, 0.3067, 0.5787], ["O", "4a", 0, 0.284, 0.2409], ["O", "4a", 0, 0.4614, 0.7228], ["O", "8b", 0.1585, 0.236, 0.7585], ["O", "8b", 0.1604, 0.0169, 0.2749]], "relaxed_in": "r²SCAN", "starting_structure": "a measured one from the Crystallography Open Database", "slab": {"atoms": 60, "thickness_A": 16.5, "surface_cell": {"a": 5.37, "b": 8.78, "gamma": 90.0}}}, "ground_state": {"method": "r²SCAN", "program": "our DFT code", "energy_above_hull_meV_per_atom": 0, "magnetic_order_without_4f_moments": "none"}, "notes_on_the_results": {"notes": ["Another cut of this face, which the learned potential puts about as low or lower, wasn't calculated to the end or failed a check."]}, "run_times": {"this_property": ["The learned potential PET-OMat, first guess at the structure, which DFT may not use (20 atoms): 9 s on 4 vCPUs (AMD EPYC).", "The learned potential PET-OMat, screening and relaxations of candidate slabs, 3 runs (at most 128 atoms): from 2.9 min (1 face) to 9.5 min (13 faces) on 16 vCPUs, summing to 15 min.", "Our DFT code, r²SCAN relaxation in a fixed cell, 7 runs (cell with vacuum): from 21 s (40 atoms, 9 k-points, 5 steps) to 93 s (80 atoms, 4 k-points, 12 steps) on 16 vCPUs (AMD EPYC), summing to 4.7 min.", "Our DFT code, r²SCAN single point, 7 runs (cell with vacuum): from 15 s (60 atoms, 6 k-points) to 47 s (100 atoms, 8 k-points) on 16 vCPUs (AMD EPYC), summing to 3.4 min.", "Our DFT code, r²SCAN single point, 7 runs: from 21 s (20 atoms, 48 k-points) to 61 s (40 atoms, 12 k-points, cell with vacuum) on 4 vCPUs (AMD EPYC), summing to 4.3 min.", "Our DFT code, r²SCAN single point with band energies, 3 runs (cell with vacuum): from 54 s (60 atoms, 12 k-points, bands at 22 k-points) to 2.2 min (100 atoms, 8 k-points, bands at 18 k-points) on 16 vCPUs (AMD EPYC), summing to 4.2 min.", "Our DFT code, r²SCAN single point with band energies (20 atoms, 36 k-points, bands at 1 k-point): 17 s on 4 vCPUs (AMD EPYC).", "Our DFT code, HSE06 single point with band energies (20 atoms, 36 k-points, bands at 1 k-point): 87 s on 16 vCPUs (AMD EPYC).", "Our DFT code, HSE06 single point, 3 runs (6 k-points, cell with vacuum): from 5.7 min (40 atoms) to 27 min (60 atoms) on 16 vCPUs (AMD EPYC), summing to 40 min.", "Together these used 19 vCPU-hours.", "These runs were for 4 cuts of its faces together."]}}